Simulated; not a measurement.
{"formula": "C2H8N8O6Sr", "space_group": "C2/c", "property": "band gap", "method": {"name": "HSE06, without phonons or spin–orbit coupling, but for the values that name the coupling", "program": "dft", "known_error": "In our tests on crystals other than halides to which it gave 4 to 6 eV, HSE06 missed 14 measured band gaps by 0.4 eV on average, nearly always too narrow, and 28 edges of absorption by as much, either way."}, "notes": ["Coordinates of k are in the reciprocal axes of the conventional cell."], "values": {"band_gap_eV": 4.6, "gap_type": "indirect", "valence_top_at": "Γ", "conduction_bottom_at": "zone-boundary point k = (0.5, 0.5, 0)", "least_direct_gap_eV": 4.68, "least_direct_gap_at": "Γ", "band_gap_with_spin_orbit_eV": 4.6}, "structure": {"cell": {"a": 11.771, "b": 5.654, "c": 15.494, "beta": 108.09}, "sites": [["Sr", "4e", 0, 0.0204, 0.25], ["C", "8f", 0.0335, 0.1039, 0.4974], ["O", "8f", 0.1037, 0.2245, 0.6545], ["O", "8f", 0.1515, 0.335, 0.2548], ["O", "8f", 0.1701, 0.2155, 0.8547], ["N", "8f", 0.0497, 0.1972, 0.4228], ["N", "8f", 0.0917, 0.2434, 0.5688], ["N", "8f", 0.116, 0.3896, 0.4495], ["N", "8f", 0.1419, 0.4215, 0.5369], ["H", "8f", 0.1366, 0.4801, 0.2192], ["H", "8f", 0.1581, 0.3646, 0.8827], ["H", "8f", 0.2406, 0.1386, 0.8951], ["H", "8f", 0.2379, 0.3276, 0.283]], "relaxed_in": "r²SCAN+rVV10", "starting_structure": "a calculated one from the Materials Cloud three-dimensional crystals database, as copied in the data set Massive Atomic Diversity"}, "ground_state": {"method": "r²SCAN+rVV10", "program": "dft", "energy_above_hull_meV_per_atom": 337, "band_gap_eV": 3.67, "magnetic_order": "none"}, "notes_on_the_results": {"notes": ["Spin–orbit coupling doesn't change the gap in r²SCAN on this structure, and so is taken not to change HSE06's."]}, "run_times": {"this_property": ["HSE06 single point with band energies (50 atoms, 15 k-points, bands at 5 k-points): 50 s on 16 vCPUs (Intel Xeon).", "r²SCAN single point, 2 runs (50 atoms): 15 s (25 k-points) and 25 s (98 k-points) on 16 vCPUs (Intel Xeon).", "r²SCAN single point with band energies, 2 runs (50 atoms, 25 k-points): 17 s (bands at 41 k-points) and 28 s (bands at 13 k-points) on 16 vCPUs (Intel Xeon).", "r²SCAN+SOC single point with band energies (50 atoms, 25 k-points, with a search for the band edges over many further k-points): 85 s on 16 vCPUs (Intel Xeon).", "Together these used 59 vCPU-minutes.", "Of these, the runs added for a study of the band edges with spin–orbit coupling (methods run: r²SCAN, r²SCAN+SOC) used 45 vCPU-minutes.", "A calculation may also rest on runs that weren't added for it."]}}